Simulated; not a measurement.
{"formula": "CrPaO5", "space_group": "C2", "property": "orbital make-up of the electronic states", "method": {"name": "r²SCAN, with Löwdin's projections of the states", "program": "our DFT code", "known_error": "In our tests on 61 crystals, our DFT code and VASP agreed within 0.05 eV on a centre and 1 point on a share nine times in ten, but another choice of orbitals often changes a share by 10 to 60% of itself, and typically moves a centre by 0.1 eV, or by 0.3 for an early metal's d and 0.7 for a metal's p."}, "notes": ["Our DFT code projects the states on free atoms' orbitals, made orthogonal by Löwdin's method, and our own script averages over energy, so counts and shares are approximate.", "A shell's centre is the mean energy of the middle 80% of its filled states, over all its element's atoms, and its marks are the means around their 10% and 90% points. Its count includes its share of the bonds, so a formally empty shell has one too.", "What a shell has below the lowest energy that is counted, as in the 2s bands of N, O and F, is left out, so its count can be short.", "Energies are from the valence-band top, and states are counted down to −12 eV. A shell may have gaps between its marks, so its centre is a mean and needn't be a level. Weight in a distant band can pull a mark far out, and the centre too.", "In reality the 5f states of Pa are much changed by spin–orbit coupling and by correlation, which are left out, so their figures are only a rough guide.", "The shares of the highest filled and the lowest empty state are means over any states that are degenerate with them. Those within 0.3 eV can differ, since a flatter band nearby can outweigh that state.", "The rest of the states lies in shells that aren't named, such as most elements' outer s, or in no orbital, as between the atoms. Most metals' empty p shells aren't projected on, so their neighbours' counts and shares take in part of that weight.", "The d shell of Pa is wide enough to take in part of the neighbours' states, so its weight in the filled states can be too high.", "The remaining notes are on the crystal's structure and ground state.", "Few compounds of Pa have been made, so a missing competing phase is likelier than usual.", "r²SCAN can choose the wrong magnetic order, or give one to a crystal that really has none."], "caution": "The crystal's structure or ground state is in some doubt; see the notes after the results.", "structure": {"cell": {"a": 8.561, "b": 6.339, "c": 7.282, "beta": 115.15}, "sites": [["Cr", "4c", 0.0002, 0, 0.2517], ["Pa", "2a", 0, 0.5598, 0], ["Pa", "2b", 0, 0.4534, 0.5], ["O", "2a", 0, 0.9163, 0], ["O", "2b", 0, 0.0908, 0.5], ["O", "4c", 0.0105, 0.7195, 0.7097], ["O", "4c", 0.0181, 0.3258, 0.221], ["O", "4c", 0.2187, 0.0527, 0.8719], ["O", "4c", 0.2258, 0.0093, 0.3599]], "relaxed_in": "r²SCAN", "starting_structure": "a calculated one from the Alexandria database"}, "values": {"filled_shells": {"Cr 3d": {"electrons_per_atom": 3.9, "centre_eV": -3.79, "lower_mark_eV": -5.5, "upper_mark_eV": -0.5}, "Pa 6d": {"electrons_per_atom": 1.5, "centre_eV": -3.79, "lower_mark_eV": -5.5, "upper_mark_eV": -1.7}, "Pa 5f": {"electrons_per_atom": 1.4, "centre_eV": -2.45, "lower_mark_eV": -4.4, "upper_mark_eV": -0.9}, "O 2p": {"electrons_per_atom": 4.6, "centre_eV": -2.85, "lower_mark_eV": -5.1, "upper_mark_eV": -0.9}}, "shares_within_0.3_eV_of_the_valence_band_top_percent": {"Cr 3d": 47, "O 2p": 43, "Pa 5f": 4, "Pa 6d": 1, "the rest": 5}, "shares_within_0.3_eV_of_the_conduction_band_bottom_percent": {"Cr 3d": 54, "O 2p": 32, "Pa 5f": 6, "Pa 6d": 5, "the rest": 3}, "shares_of_the_highest_filled_state_percent": {"Cr 3d": 46, "O 2p": 43, "Pa 5f": 4, "Pa 6d": 1, "the rest": 6}, "shares_of_the_lowest_empty_state_percent": {"Cr 3d": 57, "O 2p": 23, "Pa 6d": 10, "Pa 5f": 7, "the rest": 3}}, "ground_state": {"method": "r²SCAN", "program": "our DFT code", "energy_above_hull_meV_per_atom": 146, "magnetic_order": "antiferromagnetic", "kind_of_order_is_decided_in_this_method": false}, "notes_on_the_results": {"notes": ["The remaining notes are on the crystal's structure and ground state.", "The crystal's relaxation began in space group C2/c with 14 atoms in the primitive cell, and didn't keep that symmetry.", "Without a U, the gap in r²SCAN of a compound with moments on an open d shell can be several times too narrow."]}, "run_times": {"this_property": ["Our DFT code, r²SCAN single point with density of states (28 atoms, 108 k-points, 605-point k-mesh for the density of states, spin-polarised): 7.3 min on 16 vCPUs (Intel Xeon)."]}}